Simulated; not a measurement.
{"formula": "CsCo2SbBr8", "space_group": "R-3", "property": "refractive index and optical absorption", "method": {"name": "r²SCAN+U+rVV10 by independent particles, moved to HSE06's gap, without excitons, local fields, phonons or spin–orbit coupling", "program": "dft", "known_error": "We have no test on magnets, and in our tests on 54 other crystals with direct gaps over 1.2 eV, it missed the refractive index measured below the gap by 3% on average."}, "notes": ["In a magnet one shift for all transitions is crude, and those within an ion's own shell, which colour many such crystals, are missing. If p, d or f levels of Sb form a band edge, spin–orbit coupling mixes them, which can brighten a weak or forbidden transition, though not one that parity forbids.", "Spin–orbit coupling, which is left out, narrows the band gap by an estimated 0.11 eV, and may move the onsets by as much.", "The onsets share the error of HSE06's gap. In our tests on 44 magnetic insulators of 3d metals, HSE06 missed the measured gap, mostly an edge of absorption, by 0.7 eV on average, and was usually too wide.", "Coordinates of k are in the reciprocal axes of the conventional cell.", "The remaining notes are on the crystal's structure and ground state.", "In our tests on five chlorides and bromides, the gap in r²SCAN with a U was up to 1.5 eV too narrow.", "With spin–orbit coupling a gap in r²SCAN+U+rVV10 is usually too narrow, so it needn't be nearer the real one than the gap without.", "r²SCAN+U+rVV10 can choose the wrong magnetic order, or give one to a crystal that really has none."], "values": {"refractive_index_at_long_wavelengths": 2.07, "electronic_permittivity": 4.27, "refractive_index_at_589_nm": 2.18, "refractive_index_at_589_nm_by_polarisation": {"across c": 2.17, "along c": 2.2}, "birefringence_at_long_wavelengths": 0.019, "birefringence_at_589_nm": 0.027, "abbe_number": 12, "onset_of_direct_absorption_at_1_per_μm_eV": 3.32, "onset_above_band_gap_eV": 0.04, "onset_of_direct_absorption_at_10_per_μm_eV": 3.49, "direct_absorption_at_589_nm_per_μm": 0, "efficiency_of_an_ideal_solar_cell_0.5_μm_thick_by_direct_absorption_percent": 2.1}, "structure": {"cell": {"a": 6.747, "c": 29.023}, "sites": [["Cs", "3a", 0, 0, 0], ["Co", "6c", 0, 0, 0.2491], ["Sb", "3b", 0, 0, 0.5], ["Br", "6c", 0, 0, 0.3298], ["Br", "18f", -0.0017, 0.3158, 0.8892]], "relaxed_in": "r²SCAN+U+rVV10 (U = 2.3 eV on Co)", "starting_structure": "a calculated one from the Alexandria database"}, "ground_state": {"method": "r²SCAN+U+rVV10", "program": "dft", "energy_above_hull_meV_per_atom": 66, "magnetic_order": "antiferromagnetic"}, "notes_on_the_results": {"notes": ["Every transition is moved up by 0.80 eV, which makes the least direct gap 3.32 eV, as in HSE06. The band gap in HSE06 is 3.27 eV, and without phonons nothing is absorbed between the two.", "The transition across r²SCAN+U+rVV10's least direct gap, at a point near k = (0.33, 0.33, 0), is weak: its Kane energy 2|p|²/m is 0.01 eV, as a mean over polarisations (0.00 across c and 0.03 along c). The first transition at that point whose mean Kane energy is 1 eV or more lies 1.12 eV higher.", "Up to 10 eV, the mean ε₂, smoothed by 0.1 eV, has peaks of 3.2 at 3.8 eV, 5.5 at 4.4 eV and 4.1 at 5.9 eV."]}, "run_times": {"this_property": ["HSE06 single point with band energies (12 atoms, 25 k-points, bands at 4 k-points, spin-polarised): 86 s on 16 vCPUs (Intel Xeon).", "r²SCAN+U+rVV10 single point with independent-particle optics (12 atoms, 108 k-points, 134 bands, k·p interpolation between the k-points, spin-polarised): 84 s on 16 vCPUs (Intel Xeon).", "r²SCAN+U+rVV10 single point with independent-particle optics (12 atoms, 108 k-points, 1 k-point for the optics, 38 empty bands, spin-polarised): 1.7 min on 16 vCPUs (Intel Xeon).", "Together these used 72 vCPU-minutes."]}}